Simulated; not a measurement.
{"formula": "Cr2Se3", "space_group": "P-1", "property": "relaxed structure and formation energy", "method": {"name": "r²SCAN", "program": "dft", "known_error": "On magnetic metals in our tests, it missed measured formation enthalpies by 0.08 eV per atom and volumes by 2% on average. Its competing phases and elements may have used any of our builds. Put on one zero, their energies agreed within 0.13 meV per atom in nine of ten, but about one magnetic run in fifty ended in another state."}, "notes": ["A learned potential took the relaxation's first steps, and DFT finished it. No distortion of lower symmetry was looked for, except any that an order of spins or orbitals brings, so the crystal may be unstable against one.", "The hull is built from a list of measured and predicted phases of these elements, in the same method. Most of those were relaxed by a learned potential and then loosely by DFT, which in a few left the potential's cell as it was.", "In our tests the cohesive energies of 22 transition metals missed by 0.4 eV per atom on average, and a compound carries its elements' errors in proportion.", "A label such as Cr1 counts that element's sites, in the structure's order.", "The formation energy is relative to antiferromagnetic bcc Cr and trigonal Se.", "The relaxed crystal is itself among the listed phases, one from the Materials Project.", "r²SCAN can give a metal moments that are too large, or that the real one lacks, and can choose the wrong order.", "r²SCAN's large moments on Cr made several metals' volumes over 5% too large in our tests."], "caution": "Some of these results are doubtful; see the notes after them.", "structure": {"cell": {"a": 6.961, "b": 7.308, "c": 8.612, "alpha": 89.61, "beta": 75.84, "gamma": 73.88}, "sites": [["Cr", "2i", 0.0266, 0.2502, 0.0016], ["Cr", "2i", 0.3201, 0.4072, 0.653], ["Cr", "2i", 0.3309, 0.6699, 0.1698], ["Cr", "2i", 0.3429, 0.9253, 0.657], ["Se", "2i", 0.0433, 0.9773, 0.1884], ["Se", "2i", 0.0568, 0.4941, 0.1931], ["Se", "2i", 0.2823, 0.1764, 0.4686], ["Se", "2i", 0.2913, 0.6818, 0.4713], ["Se", "2i", 0.3761, 0.6515, 0.8595], ["Se", "2i", 0.3955, 0.1527, 0.8521]], "relaxed_in": "r²SCAN", "before_relaxation": {"source": "a calculated one from the Alexandria database", "space_group": "P-1", "cell": {"a": 6.965, "b": 7.324, "c": 8.593, "alpha": 89.4, "beta": 75.95, "gamma": 73.67}, "sites": [["Cr", "2i", 0.0262, 0.2509, 0.0018], ["Cr", "2i", 0.3204, 0.4056, 0.6533], ["Cr", "2i", 0.3301, 0.6701, 0.1699], ["Cr", "2i", 0.3457, 0.9268, 0.6564], ["Se", "2i", 0.0406, 0.9784, 0.1895], ["Se", "2i", 0.0568, 0.4919, 0.1945], ["Se", "2i", 0.2789, 0.1786, 0.4677], ["Se", "2i", 0.2901, 0.6829, 0.473], ["Se", "2i", 0.3754, 0.6515, 0.8582], ["Se", "2i", 0.3972, 0.1507, 0.8546]]}}, "values": {"formation_energy_eV_per_atom": -0.826, "energy_above_hull_meV_per_atom": 8, "cohesive_energy_eV_per_atom": 3.74, "band_gap_eV": 0.0, "states_at_fermi_level_per_eV_per_atom": 0.05, "unenhanced_sommerfeld_coefficient_mJ_per_K2_per_mol_of_atoms": 0.12, "density_g_per_cm3": 5.56, "volume_Å3_per_atom": 20.36, "magnetic_order": "ferromagnetic", "kind_of_order_is_decided_in_this_method": true, "net_moment_μB_per_formula_unit": 6.0, "dimensions_of_bonding": 3, "is_polar": false, "nearest_neighbours_Å": {"Cr–Se": 2.43}, "neighbours": {"Cr1, Cr2 and Cr3": "6 Se at 2.43 to 2.70 Å [CrSe₆ octahedron, uneven bonds, angles 84 to 97°]", "Cr4": "6 Se at 2.46 to 2.64 Å [CrSe₆ octahedron, angles 84 to 92°]", "Se1, Se2 and Se4": "4 Cr at 2.52 to 2.59 Å", "Se3": "3 Cr (1 at 2.43, 1 at 2.46 and 1 at 2.47 Å)", "Se5": "5 Cr at 2.61 to 2.70 Å", "Se6": "4 Cr (1 at 2.48, 1 at 2.53 and 2 at 2.56 Å)"}, "shortest_distances_of_other_pairs_Å": {"Cr–Cr": 3.1}, "lowest_mixture_of_other_formulas": [{"formula": "Cr5Se8", "space_group": "C2/m", "share_of_atoms": 0.65, "formation_energy_eV_per_atom": -0.798, "structure_is_from": "the Materials Project"}, {"formula": "Cr3Se4", "space_group": "C2/m", "share_of_atoms": 0.35, "formation_energy_eV_per_atom": -0.826, "structure_is_from": "the Materials Project"}], "energy_above_that_mixture_meV_per_atom": -19}, "measured": ["Measured on Cr2Se3 (phase not stated): cohesive energy 3.47 eV per atom (heats of formation).", "Measured on Cr2Se3 (M (monoclinic, I2/m), C2/m): density 5.8 g/cm³.", "Measured on Cr2Se3 (M (monoclinic, I2/m), C2/m): density 5.84 g/cm³ (X-ray density).", "Measured on Cr2Se3 (phase not stated): formation enthalpy -268 kJ/mol (derived from transport rate data, chemical transport rates).", "Measured on Cr2Se3 (phase not stated): formation enthalpy -268 kJ/mol, or -0.556 eV/atom (derived from transport rate data, chemical transport rates).", "Measured on Cr2Se3 (γ): formation enthalpy -246.7 kJ/mol (298 K).", "Measured on Cr2Se3 (R-3): volume 19.49 Å³/atom (diffraction)."], "notes_on_the_results": {"notes": ["The states at the Fermi level are averaged over about 0.1 eV. Its bands overlap so little that this average may be what gives it most of them, so they and the Sommerfeld coefficient are only rough.", "Through its 6 Se, each Cr shares faces with 0 to 2 Cr, edges with 1 to 6 Cr, and corners with 3 to 12 Cr (Cr–Se–Cr 128 to 134°).", "The crystal lies 8 meV per atom above another structure of this formula, a measured one (COD 1527062) in space group R-3. That structure has a formation energy of −0.834 eV per atom and 20.4 Å³ per atom, and is listed with 10 atoms in its primitive cell. On its own mesh of k-points, that structure's gap is zero in r²SCAN (a full calculation may find another magnetic order, and a gap that differs by about 1 eV).", "It has no gap, as the valence and conduction bands overlap, by at least 0.14 eV.", "Its bands, in r²SCAN, touch or overlap only slightly, and that functional can close a real gap."]}, "run_times": {"relaxation_and_ground_state": ["The learned potential PET-OMat, first guess at the structure, which DFT may not use (20 atoms): 10 s on 4 vCPUs (Intel Xeon).", "r²SCAN single point, 53 runs (spin-polarised): from 8 s (20 atoms, 24 k-points) to 6.2 min (80 atoms, 80 k-points) on 16 vCPUs, summing to 48 min.", "r²SCAN relaxation, 4 runs (spin-polarised): from 54 s (40 atoms, 30 k-points, 6 steps) to 2.2 min (80 atoms, 16 k-points, 5 steps) on 16 vCPUs (AMD EPYC), summing to 5.9 min.", "r²SCAN single point with band energies, 4 runs (20 atoms, 320 k-points, spin-polarised): from 98 s (bands at 7 k-points) to 2.3 min (bands at 304 k-points) on 16 vCPUs, summing to 8.0 min.", "Together these used 17 vCPU-hours."]}}